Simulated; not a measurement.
{"formula": "LaBiO3", "space_group": "Pnma", "property": "Seebeck coefficient against doping and temperature", "of": {"carriers": "holes"}, "method": {"name": "Boltzmann equation at a constant relaxation time, on HSE06's bands with spin–orbit coupling, as our own script fitted them to its levels and r²SCAN's", "program": "The DFT code and BoltzTraP2 26.3.1", "known_error": "In our only tests with gaps over 1 eV in r²SCAN, on three oxides and TiCoSb, whose gaps reach 2.2 eV, it fell short of all 14 measured coefficients, typically by a third. Our checks add no k-points between the lines that a note describes, so a value can occasionally be off by several times what they show, above all where many bands cross near an edge, as in a supercell."}, "notes": ["Each mass is that of one parabolic band with as many holes and the same conductivity or Seebeck coefficient.", "The values without an axis are for grains of all orientations side by side.", "While one sign of carrier conducts, the coefficient depends on how the relaxation time changes with energy, and not on its length. The second set of values has scattering in proportion to the density of states, which in doped crystals missed measurements by more, nearly always falling short, and sometimes had the wrong sign.", "The highest power factor is sought among the dopings of 10¹⁷ to 10²¹ per cm³ that give the coefficient the carriers' own sign, and leave the Fermi level within 0.5 eV of the gap.", "Doping only moves the Fermi level in the static crystal's bands, which is crude at 10²¹ per cm³. Phonon drag and polarons are left out, and whether the crystal can be so doped or so heated isn't calculated.", "The remaining notes are on the crystal's structure and ground state.", "With spin–orbit coupling a gap in r²SCAN is usually too narrow, so it needn't be nearer the real one than the gap without."], "structure": {"cell": {"a": 6.55, "b": 8.756, "c": 6}, "sites": [["La", "4a", 0, 0, 0], ["Bi", "4c", 0.0225, 0.25, 0.4868], ["O", "4c", 0.4345, 0.25, 0.6736], ["O", "8d", 0.1728, 0.5764, 0.6508]], "relaxed_in": "r²SCAN", "starting_structure": "a calculated one from the Alexandria database"}, "values": {"net_doping_per_cm3": [1e+18, 1e+19, 1e+20, 1e+21], "seebeck_coefficient_microvolt_per_K": {"300 K": [523, 327, 146, 38], "600 K": [614, 417, 225, 77], "900 K": [668, 470, 276, 109]}, "seebeck_coefficient_with_scattering_by_density_of_states_microvolt_per_K": {"300 K": [478, 282, 108, 15], "600 K": [564, 366, 177, 34], "900 K": [613, 415, 221, 54]}, "seebeck_coefficient_by_axis_microvolt_per_K": {"a": {"300 K": [524, 328, 148, 44], "600 K": [620, 422, 231, 89], "900 K": [680, 482, 289, 127]}, "b": {"300 K": [529, 332, 151, 34], "600 K": [617, 419, 226, 68], "900 K": [665, 466, 271, 94]}, "c": {"300 K": [520, 324, 142, 34], "600 K": [608, 410, 218, 67], "900 K": [657, 459, 264, 93]}}, "conductivity_over_relaxation_time_1e18_per_ohm_m_s": {"300 K": [0.023, 0.23, 2.2, 19], "600 K": [0.021, 0.21, 2.1, 18], "900 K": [0.02, 0.2, 2.0, 17]}, "conductivity_over_relaxation_time_by_axis_1e18_per_ohm_m_s": {"a": {"300 K": [0.026, 0.26, 2.6, 24], "600 K": [0.025, 0.25, 2.5, 24], "900 K": [0.025, 0.25, 2.4, 23]}, "b": {"300 K": [0.014, 0.14, 1.4, 12], "600 K": [0.014, 0.14, 1.4, 11], "900 K": [0.013, 0.13, 1.3, 10]}, "c": {"300 K": [0.028, 0.28, 2.7, 20], "600 K": [0.025, 0.25, 2.4, 19], "900 K": [0.023, 0.23, 2.2, 17]}}, "fermi_level_below_the_valence_band_top_eV": {"300 K": [-0.09, -0.03, 0.05, 0.26], "600 K": [-0.24, -0.12, 0.01, 0.25], "900 K": [-0.41, -0.23, -0.04, 0.23]}, "conductivity_mass_in_electron_masses": {"300 K": [1.2, 1.2, 1.3, 1.5], "600 K": [1.3, 1.3, 1.3, 1.6], "900 K": [1.4, 1.4, 1.4, 1.7]}, "seebeck_mass_in_electron_masses": {"300 K": [1.3, 1.3, 1.3, 1.3], "600 K": [1.3, 1.3, 1.3, 1.3], "900 K": [1.3, 1.3, 1.3, 1.3]}, "highest_power_factor_over_relaxation_time_1e10_W_per_m_K2_s": {"300 K": 4.7, "600 K": 13, "900 K": 21}, "doping_at_that_power_factor_per_cm3": {"300 K": 1e+20, "600 K": 3e+20, "900 K": 5e+20}, "seebeck_coefficient_at_that_power_factor_microvolt_per_K": {"300 K": 136, "600 K": 141, "900 K": 147}, "gap_of_these_bands_eV": 3.55}, "ground_state": {"method": "r²SCAN", "program": "dft", "energy_above_hull_meV_per_atom": 79, "magnetic_order": "none"}, "notes_on_the_results": {"notes": ["The bands are r²SCAN's, corrected by a fit to HSE06's own levels at 38 k-points. Near the edges the fit misses a point that is left out of it by about 2 meV, on average.", "The bands have a gap of 3.55 eV, against a gap of 2.90 eV in r²SCAN with spin–orbit coupling. HSE06 places f bands only roughly, so these results would be unreliable if the narrow f bands of La lay near a band edge, which this calculation doesn't tell.", "Within 0.3 eV of their top, the valence bands have maxima at Γ (one valley).", "The sums count the calculated bands' states within 1.2 eV of the band edges, with BoltzTraP2's limit on the Fermi function's argument (fd._FD_XMAX) set to 60. For the second set, our script finds the mean squared velocity at each energy in bins of 0.005 meV, on up to eight randomly shifted k-meshes.", "BoltzTraP2 interpolated the bands from 464 k-points that symmetry leaves distinct, and misses further points near the edges by about 1 meV. The crystal's lattice planes lie up to 8.8 Å apart, so each k-point near a band edge was put on a line of 12 across the zone, at right angles to those planes. As a check, the sums were repeated with lines of half as many, and with a Fourier series that is smoother from one line to the next, each time with other random shifts. That changes the given tables of Seebeck coefficients and conductivities by 4% or less, with a coefficient's size taken as at least 86 μV/K and at most 500.", "The remaining notes are on the crystal's structure and ground state.", "Without spin–orbit coupling, a wide gap in r²SCAN of an oxide of Bi is typically within about 10% of the measured edge of absorption."]}, "run_times": {"this_property": ["r²SCAN+SOC single point with band energies, 7 runs (20 atoms, 36 k-points): from 10 s (bands at 9 k-points) to 39 s (bands at 67 k-points) on 16 vCPUs, summing to 2.7 min.", "Gaussian-process model of a hybrid's correction to the bands, 3 runs: 1 to 2 s each on 4 vCPUs, summing to 4 s.", "HSE06+SOC single point with band energies, 4 runs (20 atoms, 18 k-points, light settings): from 73 s (bands at 9 k-points) to 2.4 min (bands at 6 k-points) on 32 vCPUs, summing to 7.8 min.", "r²SCAN+SOC single point with band energies, 4 runs (20 atoms, 36 k-points): from 61 s (bands at 69 k-points) to 2.1 min (bands at 70 k-points) on 16 vCPUs (Intel Xeon), summing to 6.8 min.", "BoltzTraP2, band interpolation and Boltzmann transport, 3 runs (20 atoms, 10 bands): from 12 s (464 irreducible k-points) to 14 s (311 irreducible k-points) on 4 vCPUs (AMD EPYC), summing to 38 s.", "BoltzTraP2, band interpolation and search for valleys (20 atoms, 10 bands, 192 irreducible k-points): 3 s on 4 vCPUs (AMD EPYC).", "Together these used 6.7 vCPU-hours."]}}